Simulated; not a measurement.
{"formula": "EuAuSb", "space_group": "P6_3/mmc", "property": "a calculation that gave no result", "of": "relaxed structure and ground state", "method": {"name": "rev-vdW-DF2", "program": "VASP 6.6.1", "in_general": "The crystal is relaxed with density functional theory in VASP, a plane-wave PAW code, using rev-vdW-DF2, a nonlocal van der Waals functional, with spin. DFT starts from a learned potential's guess (PET-MAD or PET-OMat) where that lies near the starting structure, and from the starting structure too where the guess goes far. A few collinear magnetic orders are tried wherever a moment survives, and the relaxation keeps the starting symmetry unless such an order lowers it. All this is at 0 K, for perfectly ordered crystals, without zero-point energy, spin–orbit coupling or a Hubbard U. VASP gives the energies, forces and stresses, and our own optimiser moves the atoms and the cell, with the stress corrected for the finite cutoff."}, "notes": ["Its times may leave out other runs that it had begun."], "structure": {"relaxed_in": null, "starting_structure": "a measured one from the Crystallography Open Database", "before_relaxation": {"space_group": "P6_3/mmc", "cell": {"a": 4.669, "c": 8.486}, "sites": [["Eu", "2a", 0, 0, 0], ["Au", "2c", "1/3", "2/3", 0.25], ["Sb", "2d", "1/3", "2/3", 0.75]]}}, "notes_on_the_results": {"notes": ["The electrons did not reach self-consistency."]}, "run_times": {"this_calculation": ["VASP, rev-vdW-DF2 single point, 12 runs (spin-polarised): from 77 s (6 atoms, 48 k-points, light settings) to 33 min (12 atoms, 300 k-points) on 16 vCPUs, summing to 2.0 h.", "The learned potential PET-OMat, finite-difference Hessian to precondition DFT's relaxation (6 atoms): 13 s on 4 vCPUs (AMD EPYC).", "VASP, rev-vdW-DF2 relaxation (6 atoms, 196 k-points, spin-polarised, 4 steps): 9.0 min on 16 vCPUs (Intel Xeon).", "VASP, rev-vdW-DF2 single point with band energies, with its SCF unconverged, 2 runs (6 atoms, 600 k-points, spin-polarised): 20 to 58 min each on 16 vCPUs (Intel Xeon).", "VASP, check of an input that wasn't run, unfinished: 2 s on 16 vCPUs (Intel Xeon).", "Together these used 55 vCPU-hours."]}}